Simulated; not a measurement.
{"formula": "CoCrTe2", "space_group": "P2_1/c", "property": "magnetic ground state among collinear orders", "method": {"name": "r²SCAN+rVV10", "program": "dft", "known_error": "On metals of V to Ni other than oxides and halides in our tests, it told rightly whether a magnet has a net moment or is an antiferromagnet in 82 of 96, made strong magnets' net moments 14% too large on average, and gave moments to 13 of 22 that have no magnetic order. Its competing phases and elements may have used any of our builds. Put on one zero, their energies agreed within 0.13 meV per atom in nine of ten, but about one magnetic run in fifty ended in another state."}, "notes": ["The moments are spins alone, and a site's is that within a sphere whose radius is about 0.4 of its atom's shortest bond.", "A label such as Te1 counts that element's sites, in the structure's order.", "The values with spin–orbit coupling rest on a further run, with no atom moved and the spins started along c. All the others leave it out.", "Plain r²SCAN's moments in the antiferromagnetic metals that we tested were about right where the measured ones are large, but 1 to 2 μB too high where those are about 2 μB or less. Plain r²SCAN also gives moments, small or large, to many metals that have no magnetic order.", "r²SCAN puts the magnetic metals Cr, Fe and Co too low in energy beside many of their compounds, so this crystal's energy above the hull may be too high."], "caution": "Some of these results are doubtful; see the notes after them.", "values": {"magnetic_order": "antiferromagnetic", "kind_of_order_is_decided_in_this_method": true, "net_moment_μB_per_formula_unit": 0.0, "site_moments_μB": {"Co": [1.89, -1.89], "Cr": [3.33, -3.33], "Te1": [0.16, -0.16], "Te2": [0.16, -0.16]}, "with_spin_orbit": {"sizes_of_spin_moments_μB": {"Co": 1.88, "Cr": 3.34, "Te": 0.16}}, "without_it_on_the_same_k_points": {"sizes_of_spin_moments_μB": {"Co": 1.89, "Cr": 3.33, "Te": 0.16}}, "list_of_orders": [{"order": "the ground state's order (spins opposed in none of the Co–Co pairs at 2.34 Å, all of the Co–Cr pairs at 2.71 Å, all at 2.94 Å, all of the Co–Co pairs at 6.32 Å and none at 6.37 Å)", "energy_meV_per_magnetic_atom": -192}, {"order": "Co opposed to Cr (spins opposed in none of the Co–Co pairs at 2.34 Å, all of the Co–Cr pairs at 2.71 Å, all at 2.94 Å, none of the Co–Co pairs at 6.32 Å and none at 6.37 Å)", "energy_meV_per_magnetic_atom": -185}, {"order": "spins opposed in none of the Co–Co pairs at 2.34 Å, all of the Co–Cr pairs at 2.71 Å, none at 2.94 Å, all of the Co–Co pairs at 6.32 Å and all at 6.37 Å", "energy_meV_per_magnetic_atom": -98}, {"order": "spins opposed in all of the Co–Co pairs at 2.34 Å, none of the Co–Cr pairs at 2.71 Å, none at 2.94 Å, none of the Co–Co pairs at 6.32 Å and all at 6.37 Å (1.5 μB on Co)", "energy_meV_per_magnetic_atom": -68}, {"order": "parallel spins", "energy_meV_per_magnetic_atom": 0}]}, "structure": {"cell": {"a": 8.017, "b": 6.586, "c": 8.174, "beta": 117.75}, "sites": [["Co", "4e", 0.1201, 0.1211, 0.0605], ["Cr", "4e", 0.0244, 0.5357, 0.812], ["Te", "4e", 0.2123, 0.7383, 0.1432], ["Te", "4e", 0.3029, 0.2554, 0.8955]], "relaxed_in": "r²SCAN+rVV10", "starting_structure": "a calculated one from the Alexandria database"}, "ground_state": {"method": "r²SCAN+rVV10", "program": "dft", "energy_above_hull_meV_per_atom": 135}, "notes_on_the_results": {"notes": ["By their coarse meshes of k-points, the list's energies can be several meV off.", "Spins are parallel out to 2.34 Å, and opposed in all of the Co–Cr pairs at 2.71 Å and in all at 2.77 Å.", "This is the lowest state found from 70 collinear starts. The list's distances and energies, per Co or Cr atom, are from rougher runs with fewer k-points, on one structure close to the final one. With the two compared states relaxed and with the full k-points, this state lies 152 meV per Co or Cr atom below parallel spins. The list leaves out further states, from −68 up.", "Parallel spins gain 13.9 meV per Co or Cr atom when they are relaxed from the opposed order's symmetrised structure and larger moments. That shifts atoms by up to 0.21 Å, and the gain includes any tilts or other moves that come with it. The comparison of the orders is with that state.", "The ground state's bands, in r²SCAN+rVV10, touch or overlap only slightly, and that functional can close a real gap."]}}